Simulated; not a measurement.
{"formula": "CsNiPS4", "space_group": "I4/mcm", "property": "refractive index and optical absorption", "method": {"name": "r²SCAN+rVV10 by independent particles, moved to HSE06's gap, without excitons, local fields, phonons or spin–orbit coupling", "program": "dft"}, "notes": ["The onsets share the error of HSE06's gap. In our tests on eight compounds of Cr, Fe, Co or Ni without moments, HSE06's gap was always wider than the measured one, by 0.5 to 2.3 eV, about as much as it lay above plain r²SCAN's.", "Coordinates of k are in the reciprocal axes of the conventional cell.", "The remaining notes are on the crystal's structure and ground state.", "The gap in r²SCAN+rVV10 is typically 20 to 30% too narrow, by our tests."], "caution": "Some of these results are doubtful; see the notes after them.", "structure": {"cell": {"a": 8.434, "c": 11.793}, "sites": [["Cs", "4a", 0, 0, 0.25], ["Ni", "4d", 0, 0.5, 0], ["P", "4b", 0, 0.5, 0.25], ["S", "16l", 0.1278, 0.6278, 0.1343]], "relaxed_in": "r²SCAN+rVV10", "starting_structure": "a calculated one from the Open Quantum Materials Database"}, "values": {"refractive_index_at_long_wavelengths": 1.95, "electronic_permittivity": 3.78, "refractive_index_at_589_nm": 2.01, "refractive_index_at_589_nm_by_polarisation": {"across c": 1.88, "along c": 2.26}, "birefringence_at_long_wavelengths": 0.317, "birefringence_at_589_nm": 0.38, "abbe_number": 18, "onset_of_direct_absorption_at_1_per_μm_eV": 3.33, "onset_above_band_gap_eV": 0.35, "onset_of_direct_absorption_at_10_per_μm_eV": 3.48, "direct_absorption_at_589_nm_per_μm": 0, "efficiency_of_an_ideal_solar_cell_0.5_μm_thick_by_direct_absorption_percent": 2.0}, "ground_state": {"method": "r²SCAN+rVV10", "program": "dft", "energy_above_hull_meV_per_atom": 48, "magnetic_order": "none"}, "notes_on_the_results": {"notes": ["The shift to HSE06's gap, of 1.78 eV, is probably set by d or f levels. It would then be false for the other transitions, and this spectrum far from the real one.", "Every transition is moved up by 1.78 eV, which makes the least direct gap 3.08 eV, as in HSE06. The band gap in HSE06 is 2.97 eV, and without phonons nothing is absorbed between the two.", "The transition across r²SCAN+rVV10's least direct gap, at the zone-boundary point k = (0.5, 0.5, 0), is forbidden or nearly so: its Kane energy 2|p|²/m is under 0.01 eV. The first transition at that point whose mean Kane energy is 1 eV or more lies 1.70 eV higher.", "Some polarisation reaches 1 per μm at 3.30 eV, and at 3.43 eV all of them do, a spread of 0.12 eV. By axis, it is first reached at 3.43 eV across c and 3.30 eV along c.", "Up to 10 eV, the mean ε₂, smoothed by 0.1 eV, has 5 peaks, of which the lowest in energy and the most prominent are 1.4 at 3.6 eV, 4.5 at 5.3 eV, 3.2 at 6.0 eV and 5.1 at 7.6 eV.", "Sunlight (AM1.5G) offers 2.0 mA/cm² above the band gap of 2.97 eV, of which a film 500 nm thick on a mirror, with no reflection at its front, absorbs 0.8 by direct transitions. With only the radiative loss of a perfect absorber with that gap, a film's efficiency would be 2.0%. That is as uncertain as the absorption near the edge.", "The shift exceeds the gap that it corrects, so the strength of the absorption near the edge is uncertain."], "on_the_method": {"known_error": "In our test on pyrite, in which so large a shift was set by d levels, this method put the edge of absorption over 1 eV too high."}}, "run_times": {"this_property": ["HSE06 single point with band energies (14 atoms, 75 k-points, bands at 4 k-points): 20 s on 16 vCPUs (AMD EPYC).", "r²SCAN+rVV10 single point with independent-particle optics (14 atoms, 75 k-points, 140 bands, k·p interpolation between the k-points): 80 s on 4 vCPUs (Intel Xeon).", "r²SCAN+rVV10 single point with independent-particle optics (14 atoms, 75 k-points, 1 k-point for the optics, 33 empty bands): 45 s on 4 vCPUs (Intel Xeon).", "Together these used 14 vCPU-minutes."]}}